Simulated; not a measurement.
{"formula": "Er2Rh3Ge", "space_group": "R-3m", "property": "Bader charges", "method": {"name": "r²SCAN, with Bader's analysis of the density", "program": "our DFT code", "known_error": "In our tests on ten compounds of lanthanides with 4f in the core, our DFT code's charge on the lanthanide was 0.03 to 0.08 e higher than VASP's, and no other element's differed by more."}, "notes": ["A Bader charge is not an oxidation state: in a salt it's usually smaller, and in an alloy it also counts how the atoms share the space.", "Our own script averages the atoms' charges, and gives any maximum of the density on a bond between two like atoms of a non-metal or metalloid to those atoms.", "Electrons between the atoms, as in an electride, count as an atom's unless the density has a maximum there.", "The remaining notes are on the crystal's structure and ground state.", "Er is calculated as trivalent, with its 4f electrons held in the core, so their moment and levels are left out. Its PAW file is pslibrary's, regenerated with an added f projector that was set by agreement with VASP."], "values": {"mean_charges_e": {"Er": 1.52, "Rh": -0.97, "Ge": -0.11}, "mean_basin_volumes_Å3": {"Er": 15.1, "Rh": 19.3, "Ge": 15.4}}, "structure": {"cell": {"a": 5.54, "c": 11.691}, "sites": [["Er", "6c", 0, 0, 0.3702], ["Rh", "9d", 0.5, 0, 0.5], ["Ge", "3a", 0, 0, 0]], "relaxed_in": "r²SCAN", "starting_structure": "a calculated one from the Materials Project"}, "ground_state": {"method": "r²SCAN", "program": "our DFT code", "energy_above_hull_meV_per_atom": 0, "magnetic_order_without_4f_moments": "none"}, "run_times": {"this_property": ["Our DFT code, r²SCAN single point with Bader charges (6 atoms, 10×10×10 k-mesh): 25 s on 4 vCPUs (AMD EPYC)."]}}